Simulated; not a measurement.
{"formula": "Rb4Zr3Te16", "space_group": "C2/c", "property": "band gap", "method": {"name": "HSE06, without phonons or spin–orbit coupling, but for the values that name the coupling", "program": "dft", "known_error": "In our tests on 150 semiconductors to which it gave 1 to 4 eV, HSE06 missed the measured gap by 0.3 eV on average, and was up to about 1 eV too narrow in ionic ones."}, "notes": ["HSE06's band edges were sought on its k-mesh, at points where the ground state's bands lie at or near their edges, and where its own levels pointed to a narrower gap. So a place that symmetry doesn't fix is usually taken from those bands, and is only rough.", "The change that spin–orbit coupling makes to the gap is from HSE06 made self-consistent with it.", "In our tests on 16 gaps under 4 eV, HSE06 with the coupling was 0.2 eV narrower than measured on average, and it can be 1 eV narrower in an ionic crystal.", "Coordinates of k are in the reciprocal axes of the conventional cell."], "values": {"band_gap_eV": 1.52, "gap_type": "indirect, but nearly direct", "valence_top_at": "Γ", "conduction_bottom_at": "near k = (0.39, 0.11, 0.32)", "least_direct_gap_eV": 1.53, "least_direct_gap_at": "near k = (0.46, 0, 0.22)", "band_gap_with_spin_orbit_eV": 1.45, "gap_type_with_spin_orbit": "direct, or nearly so", "least_direct_gap_with_spin_orbit_eV": 1.45}, "structure": {"cell": {"a": 12.037, "b": 18.659, "c": 15.084, "beta": 102.82}, "sites": [["Rb", "8f", 0.0985, 0.1494, 0.4291], ["Rb", "8f", 0.1067, 0.3619, 0.8689], ["Zr", "4e", 0, 0.393, 0.25], ["Zr", "8f", 0.1793, 0.1114, 0.7717], ["Te", "8f", 0.0155, 0.061, 0.8782], ["Te", "8f", 0.0518, 0.3541, 0.4452], ["Te", "8f", 0.1195, 0.4673, 0.124], ["Te", "8f", 0.1454, 0.2404, 0.6607], ["Te", "8f", 0.1478, 0.2711, 0.2141], ["Te", "8f", 0.1513, 0.1785, 0.9442], ["Te", "8f", 0.1886, 0.0472, 0.2422], ["Te", "8f", 0.2022, 0.4538, 0.3741]], "relaxed_in": "r²SCAN+rVV10", "starting_structure": "a measured one from the Crystallography Open Database"}, "ground_state": {"method": "r²SCAN+rVV10", "program": "dft", "energy_above_hull_meV_per_atom": 0, "band_gap_eV": 1.14, "band_gap_with_spin_orbit_eV": 1.09, "magnetic_order": "none"}, "notes_on_the_results": {"notes": ["At their nearest, the two edges' k-points lie 0.28 Å⁻¹ apart."]}, "run_times": {"this_property": ["HSE06 single point with band energies, 2 runs (46 atoms, 3 k-points): 41 s (bands at 2 k-points) and 55 s (bands at 3 k-points) on 32 vCPUs (AMD EPYC).", "HSE06+SOC single point with band energies (46 atoms, 3 k-points, bands at 2 k-points): 17 min on 32 vCPUs (Intel Xeon).", "Together these used 9.9 vCPU-hours."]}}